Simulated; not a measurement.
{"formula": "Ca3Pt2Sn7", "space_group": "Cmmm", "property": "relaxed structure and formation energy", "method": {"name": "r²SCAN", "program": "our DFT code", "known_error": "On alloys and other crystals with few anions or none in our tests, it missed measured formation enthalpies by 0.05 eV per atom and volumes by 1.5% on average. Its competing phases and elements may have used any of our builds. Put on one zero, their energies agreed within 0.13 meV per atom in nine of ten, but about one magnetic run in fifty ended in another state."}, "notes": ["A learned potential took the relaxation's first steps, and DFT finished it. No distortion of lower symmetry was looked for, except any that an order of spins or orbitals brings, so the crystal may be unstable against one.", "The values with spin–orbit coupling rest on a further run, with no atom moved. All the others leave it out. In our tests on six compounds, our DFT code and VASP differed by 0.01 eV per atom on average in the coupling's effect on the formation energy.", "The hull is built from a list of measured and predicted phases of these elements, in the same method. Most of those were relaxed by a learned potential and then loosely by DFT, which in a few left the potential's cell as it was.", "In our tests the cohesive energies of 22 transition metals missed by 0.4 eV per atom on average, and a compound carries its elements' errors in proportion.", "The states at the Fermi level are averaged over about 0.1 eV.", "A label such as Ca1 counts that element's sites, in the structure's order.", "The formation energy is relative to fcc Ca, fcc Pt and grey Sn.", "Our list of phases has no other structure of this formula, so none was compared.", "r²SCAN puts grey tin, the reference for Sn, about 0.1 eV per atom too far below white tin, the metal (against the real difference in Mehl et al., arXiv:2010.07168). So a metal's formation energy can be about 0.1 eV too high for each Sn atom, as our fit to measured intermetallics also finds, with a wide scatter. That changes its energy above the hull only where elemental Sn is a competing phase."], "structure": {"cell": {"a": 4.651, "b": 28.514, "c": 4.636}, "sites": [["Ca", "2a", 0, 0, 0], ["Ca", "4j", 0, 0.3209, 0.5], ["Pt", "4i", 0, 0.1314, 0], ["Sn", "2c", 0.5, 0, 0.5], ["Sn", "4i", 0, 0.2217, 0], ["Sn", "4i", 0, 0.4155, 0], ["Sn", "4j", 0, 0.0839, 0.5]], "relaxed_in": "r²SCAN", "before_relaxation": {"source": "a calculated one from the Alexandria database", "space_group": "Cmmm", "cell": {"a": 4.727, "b": 28.501, "c": 4.651}, "sites": [["Ca", "2a", 0, 0, 0], ["Ca", "4j", 0, 0.3202, 0.5], ["Pt", "4i", 0, 0.1314, 0], ["Sn", "2c", 0.5, 0, 0.5], ["Sn", "4i", 0, 0.2225, 0], ["Sn", "4i", 0, 0.4156, 0], ["Sn", "4j", 0, 0.0833, 0.5]]}}, "values": {"formation_energy_eV_per_atom": -0.582, "energy_above_hull_meV_per_atom": 76, "cohesive_energy_eV_per_atom": 3.95, "band_gap_eV": 0.0, "states_at_fermi_level_per_eV_per_atom": 0.43, "unenhanced_sommerfeld_coefficient_mJ_per_K2_per_mol_of_atoms": 1.02, "density_g_per_cm3": 7.25, "volume_Å3_per_atom": 25.62, "magnetic_order": "none", "formation_energy_with_spin_orbit_eV_per_atom": -0.571, "band_gap_with_spin_orbit_eV": 0.0, "states_at_fermi_level_with_spin_orbit_per_eV_per_atom": 0.42, "dimensions_of_bonding": 3, "is_polar": false, "nearest_neighbours_Å": {"Pt–Sn": 2.58, "Ca–Sn": 3.28}, "neighbours": {"Ca1": "12 Sn (4 at 3.28, 4 at 3.33 and 4 at 3.35 Å)", "Ca2": "10 Sn at 3.50 to 3.66 Å and 4 Pt at 3.55 Å", "Pt": "5 Sn (1 at 2.58 and 4 at 2.68 Å) and 4 Ca at 3.55 Å", "Sn1": "4 Ca at 3.28 Å and 8 Sn at 3.34 Å [cuboctahedron]", "Sn2": "1 Pt at 2.58 Å, 2 Sn at 2.83 Å and 6 Ca (4 at 3.50 and 2 at 3.66 Å)", "Sn3 and Sn4": "2 Pt at 2.68 Å (119 to 120° apart), 6 Sn at 3.28 to 3.34 Å and 4 Ca at 3.33 to 3.58 Å [distorted cuboctahedron]"}, "lowest_mixture_of_other_formulas": [{"formula": "Ca2Pt3Sn5", "space_group": "Pnma", "share_of_atoms": 0.556, "formation_energy_eV_per_atom": -0.773, "structure_is_from": "the Materials Project"}, {"formula": "CaSn2", "space_group": "R-3m", "share_of_atoms": 0.417, "formation_energy_eV_per_atom": -0.548, "structure_is_by_analogy": true}, {"formula": "Sn", "share_of_atoms": 0.028}], "energy_above_that_mixture_meV_per_atom": 76}, "notes_on_the_results": {"notes": ["No moments survive from a start with parallel spins."]}, "run_times": {"relaxation_and_ground_state": ["The learned potential PET-MAD, first guess at the structure, which DFT may not use (12 atoms): 9 s on 4 vCPUs (AMD EPYC).", "Our DFT code, r²SCAN single point, 3 runs (12 atoms): from 15 s (120 k-points, light settings) to 23 s (120 k-points, spin-polarised, light settings) on 4 vCPUs (AMD EPYC), summing to 60 s.", "Our DFT code, r²SCAN single point (12 atoms, 432 k-points): 12 s on 16 vCPUs (AMD EPYC).", "Our DFT code, r²SCAN relaxation, 2 runs (12 atoms): 16 s (120 k-points, 6 steps) and 25 s (432 k-points, 5 steps) on 16 vCPUs (AMD EPYC).", "Our DFT code, r²SCAN single point with band energies (12 atoms, 144 k-points, bands at 150 k-points): 23 s on 16 vCPUs (AMD EPYC).", "Our DFT code, r²SCAN single point with density of states (12 atoms, 77 k-points, 616-point k-mesh for the density of states): 17 s on 16 vCPUs (AMD EPYC).", "Our DFT code, r²SCAN+SOC single point with density of states (12 atoms, 77 k-points, 616-point k-mesh for the density of states): 55 s on 16 vCPUs (AMD EPYC).", "Together these used 44 vCPU-minutes."]}}